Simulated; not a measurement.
{"material": "amorphous Hf₆₂Y₂₃Zr₁₅ oxide", "family": "amorphous high-κ oxides", "design": {"base": "Hf", "second": "Zr", "second_percent": 15, "third": "Y", "third_percent": 23, "fourth": null, "fourth_percent": 0, "nitrogen": 0}, "nominal_atomic_percent": {"Hf": 21.49, "O": 65.34, "Y": 7.97, "Zr": 5.2}, "method": "One cell of this glass, which learned potentials quenched from the melt and DFT then relaxed. One cell's values scatter about the glass's. Springs kept the hot anions from pairing. So fast a quench leaves more disorder than a real glass has, and the composition may really crystallise or unmix. VASP then calculated the cells in r²SCAN+rVV10 at one k-point, without spin. A cell counts as relaxed if no force is over 0.15 eV/Å. A learned potential proposes how the ions follow a strain or a field, and directions in which it slides are pinned. That can leave one cell's modulus a fifth too high. The moduli are Voigt's averages, an upper bound. Neighbours are counted within 1.32 times the cation's usual distance to its three nearest anions, and their means are over the cations. The mean bond length averages each kind of bond's median. The formation energy is from the elements' crystals and molecules, whose runs had their own cutoff and k-meshes, with no correction. The electrons' responses are plain r²SCAN's. The spectrum is of independent electrons on a finer mesh, with the empty bands raised by HSE06's shift. Tauc's line is fitted where α is 30,000 to 200,000 per cm, and no gap is given where it ends well below the cells' lowest transitions. The index is at 633 nm, from ε∞ in a finite field, with that spectrum's dispersion.", "check_against_measurements": {"summary": "Against measurements on dense films and bulk glasses of oxides and oxynitrides, this method's mean error, and its root-mean-square error in a change, were: density 1% low and 5% (45 cases); Young's modulus 18% low and 21% (29 cases); index 1% high and 3% (34 cases); dielectric constant κ 3% low and 37% (76 cases); Tauc gap 13% low and 23% (31 cases, and 1 with no value). Over amorphous materials of all sorts, they were 1% high and 2% for 50 bond lengths, and 1% high and 13% for 53 coordination numbers. No formation energy or thermal conductivity was compared.", "properties": {"density": {"bar": "met", "least_change_taken_as_resolved": "12%"}, "Young's modulus": {"bar": "missed, with an error in a change of 21% (23% among films), against a bar of 11% and 64% for predicting no change", "least_change_taken_as_resolved": "26%"}, "refractive index": {"bar": "missed, with an error in a change of 4.1% among films, against a bar of 3.5% and 19% for predicting no change", "least_change_taken_as_resolved": "7%"}, "dielectric constant κ": {"bar": "missed, with an error in a change of 37% (45% among films), against a bar of 15% and 90% for predicting no change", "least_change_taken_as_resolved": "57%"}, "Tauc gap": {"bar": "missed, with an error in a change of 23%, against a bar of 9% and 39% for predicting no change", "least_change_taken_as_resolved": "26%"}, "mean bond length": {"bar": "missed, with an error in a change of 2.7% among films, against a bar of 2% and 22% for predicting no change", "least_change_taken_as_resolved": "4%"}, "mean coordination number": {"bar": "missed, with an error in a change of 13% (15% among films), against a bar of 10% and 69% for predicting no change", "least_change_taken_as_resolved": "17%"}}}, "atoms_in_the_cell": {"Hf": 21, "O": 64, "Y": 8, "Zr": 5}, "density_g_per_cm3": 7.993, "youngs_modulus_gpa": 141.718, "mean_coordination": 6.382, "mean_bond_length_angstrom": 2.154, "formation_energy_ev_per_atom": -3.764, "static_dielectric_constant": 20.541, "refractive_index": 2.093, "tauc_gap_ev": 5.192, "bulk_modulus_gpa": 136.11, "shear_modulus_gpa": 53.419, "electronic_dielectric_constant": 4.248, "hse06_gap_between_levels_at_gamma_ev": 5.026, "failures": [], "structure_from_the_learned_potential": {"cubic_cell_side_angstrom": 10.742, "positions_angstrom": {"Hf": [[8.178, 7.096, 5.847], [9.461, 3.523, 1.344], [8.375, 10.274, 6.409], [9.862, 9.573, 0.552], [0.192, 1.766, 5.881], [9.957, 1.69, 9.224], [0.969, 4.635, 9.173], [10.436, 9.807, 3.615], [3.056, 3.588, 0.759], [5.573, 9.443, 8.17], [2.251, 0.048, 0.176], [0.743, 6.987, 5.409], [4.691, 1.332, 2.677], [4.946, 6.787, 2.558], [1.175, 2.047, 2.867], [3.369, 7.154, 7.369], [9.14, 4.202, 7.106], [3.197, 7.009, 10.591], [8.397, 7.258, 2.608], [0.664, 5.979, 1.978], [6.116, 4.615, 7.981]], "O": [[8.532, 5.935, 4.149], [4.372, 8.665, 6.367], [3.208, 0.531, 9.381], [9.43, 8.588, 7.092], [10.012, 5.973, 6.228], [7.008, 0.014, 4.921], [6.945, 8.78, 6.51], [4.429, 0.137, 4.38], [7.844, 3.521, 2.566], [1.184, 3.014, 4.703], [0.453, 10.718, 9.85], [3.501, 10.523, 1.818], [10.013, 0.395, 7.508], [6.853, 8.4, 9.226], [5.928, 2.41, 3.901], [10.495, 7.884, 2.18], [1.085, 5.837, 3.886], [3.913, 2.974, 6.281], [4.687, 5.724, 7.417], [0.773, 10.248, 1.86], [3.136, 2.856, 2.868], [2.705, 3.394, 9.442], [10.244, 8.265, 9.711], [4.79, 2.593, 0.857], [8.714, 0.28, 10.203], [5.719, 10.696, 9.833], [1.582, 8.505, 6.964], [0.637, 3.933, 2.143], [4.627, 5.136, 3.659], [2.189, 6.322, 8.843], [1.819, 1.003, 6.976], [6.807, 5.223, 9.766], [8.301, 8.142, 0.684], [7.104, 0.45, 7.65], [9.435, 5.611, 1.362], [6.922, 3.777, 6.299], [2.641, 6.874, 1.993], [1.37, 8.69, 4.251], [9.186, 8.382, 4.494], [6.321, 0.497, 1.923], [4.07, 8.181, 8.993], [10.623, 3.18, 10.352], [6.585, 8.419, 2.847], [1.885, 1.87, 0.912], [2.275, 5.989, 6.105], [1.19, 0.517, 4.303], [8.9, 10.089, 2.308], [7.881, 2.708, 0.155], [1.665, 5.327, 0.274], [4.283, 5.305, 0.731], [5.502, 2.721, 8.579], [9.928, 5.341, 8.825], [9.953, 1.837, 2.386], [0.245, 3.131, 7.705], [7.737, 5.877, 7.431], [4.742, 7.932, 0.864], [2.126, 8.689, 0.295], [6.762, 5.982, 2.11], [8.415, 2.676, 8.38], [9.549, 0.381, 4.927], [9.337, 2.946, 5.608], [4.059, 8.29, 3.675], [6.342, 6.947, 4.909], [4.471, 0.391, 7.163]], "Y": [[5.789, 1.727, 6.0], [6.41, 9.335, 0.697], [2.961, 4.287, 4.785], [7.93, 1.265, 3.198], [6.328, 4.213, 0.849], [6.751, 4.606, 4.177], [2.83, 10.247, 5.733], [8.373, 6.842, 9.539]], "Zr": [[3.335, 1.962, 8.009], [5.768, 9.009, 4.704], [2.486, 8.827, 2.46], [0.194, 9.323, 8.204], [6.898, 1.511, 9.522]]}}, "structure_relaxed_by_dft": {"cubic_cell_side_angstrom": 10.726, "positions_angstrom": {"Hf": [[8.157, 7.088, 5.838], [9.461, 3.525, 1.343], [8.363, 10.259, 6.412], [9.848, 9.57, 0.55], [0.196, 1.759, 5.871], [9.945, 1.69, 9.204], [0.967, 4.63, 9.149], [10.423, 9.79, 3.61], [3.026, 3.592, 0.76], [5.556, 9.429, 8.156], [2.252, 0.036, 0.174], [0.728, 6.985, 5.408], [4.69, 1.341, 2.659], [4.957, 6.794, 2.607], [1.177, 2.026, 2.851], [3.358, 7.138, 7.359], [9.113, 4.188, 7.088], [3.211, 6.981, 10.583], [8.39, 7.257, 2.602], [0.67, 5.977, 1.98], [6.1, 4.607, 7.972]], "O": [[8.513, 5.929, 4.149], [4.369, 8.647, 6.373], [3.185, 0.485, 9.335], [9.426, 8.57, 7.075], [9.983, 5.961, 6.224], [7.014, 0.027, 4.92], [6.932, 8.765, 6.493], [4.45, 0.159, 4.381], [7.842, 3.528, 2.558], [1.179, 3.003, 4.684], [0.443, 10.709, 9.851], [3.5, 10.518, 1.823], [9.987, 0.396, 7.507], [6.854, 8.399, 9.207], [5.931, 2.412, 3.884], [10.486, 7.886, 2.18], [1.058, 5.824, 3.891], [3.884, 2.941, 6.248], [4.668, 5.694, 7.369], [0.781, 10.243, 1.859], [3.132, 2.835, 2.851], [2.685, 3.378, 9.428], [10.234, 8.261, 9.695], [4.775, 2.597, 0.849], [8.688, 0.282, 10.197], [5.692, 10.678, 9.82], [1.587, 8.486, 6.944], [0.682, 3.926, 2.12], [4.612, 5.101, 3.625], [2.186, 6.308, 8.826], [1.804, 0.981, 6.98], [6.786, 5.223, 9.751], [8.295, 8.13, 0.686], [7.091, 0.448, 7.651], [9.426, 5.608, 1.363], [6.922, 3.765, 6.298], [2.648, 6.842, 2.017], [1.366, 8.67, 4.249], [9.178, 8.368, 4.493], [6.326, 0.519, 1.896], [4.086, 8.137, 8.995], [10.613, 3.179, 10.333], [6.592, 8.434, 2.851], [1.878, 1.857, 0.893], [2.26, 5.975, 6.097], [1.201, 0.508, 4.298], [8.888, 10.071, 2.306], [7.882, 2.719, 0.158], [1.655, 5.334, 0.263], [4.267, 5.294, 0.69], [5.475, 2.709, 8.562], [9.9, 5.325, 8.811], [9.945, 1.836, 2.379], [0.237, 3.113, 7.691], [7.71, 5.866, 7.414], [4.714, 7.937, 0.913], [2.12, 8.665, 0.306], [6.756, 5.988, 2.111], [8.395, 2.674, 8.375], [9.552, 0.367, 4.938], [9.32, 2.934, 5.582], [4.046, 8.303, 3.697], [6.305, 6.941, 4.868], [4.473, 0.378, 7.147]], "Y": [[5.776, 1.72, 5.984], [6.402, 9.327, 0.695], [2.94, 4.286, 4.77], [7.922, 1.276, 3.194], [6.316, 4.216, 0.855], [6.74, 4.59, 4.173], [2.833, 10.228, 5.72], [8.364, 6.834, 9.525]], "Zr": [[3.34, 1.955, 8.003], [5.764, 9.02, 4.692], [2.49, 8.807, 2.454], [0.203, 9.315, 8.19], [6.882, 1.51, 9.52]]}}, "run_times": ["melt and quench on the learned potential PET-MAD-S 1.6 (with VASP's single points, to correct its pressure), 6 runs (98 to 104 atoms): 5,106 to 13,746 s each on 4 vCPUs (AMD EPYC, Intel Xeon).", "r²SCAN+rVV10 relaxation in VASP, 6 runs (98 to 104 atoms): 278 to 413 s each on 16 vCPUs (AMD EPYC, Intel Xeon).", "r²SCAN response to a field in VASP, 4 runs (98 to 101 atoms): 1,127 to 1,683 s each on 16 vCPUs (AMD EPYC, Intel Xeon).", "r²SCAN+rVV10 force constants in VASP, 4 runs (98 to 101 atoms): 538 to 784 s each on 16 vCPUs (AMD EPYC, Intel Xeon).", "r²SCAN+rVV10 elastic constants in VASP, 6 runs (98 to 104 atoms): 872 to 1,500 s each on 16 vCPUs (AMD EPYC, Intel Xeon).", "HSE06 levels in VASP, 4 runs (98 to 101 atoms): 173 to 401 s each on 16 vCPUs (AMD EPYC, Intel Xeon).", "r²SCAN optical spectrum in VASP, 4 runs (98 to 101 atoms): 646 to 972 s each on 16 vCPUs (AMD EPYC, Intel Xeon)."]}